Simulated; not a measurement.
{"formula": "Mg6Cd2Ga", "space_group": "P-62m", "property": "plasma frequency and Fermi velocity", "method": {"name": "r²SCAN", "program": "The DFT code and BoltzTraP2 26.3.1", "known_error": "In our tests on 28 metals, its plasma frequencies missed the measured ones by 13% in the median and were mostly too high, most of all in the magnets Fe and FeSn, at 1.7 and 2.6 times the measured."}, "notes": ["BoltzTraP2 interpolated the bands from 600 irreducible k-points. The sums over the Fermi surface are at 300 K, without spin–orbit coupling. The plasma frequency is Drude's, unscreened. All electrons are taken to have one mean free path λ, which isn't calculated. Correlations that make electrons heavier are left out."], "caution": "The crystal's structure or ground state is in some doubt; see the notes after the results.", "values": {"plasma_frequency_eV": 5.44, "rms_fermi_velocity_1e5_m_per_s": 8.14, "resistivity_times_mean_free_path_1e-16_ohm_m2": 14.5, "lowest_plasma_frequency_eV": 5.01, "highest_plasma_frequency_eV": 6.21, "resistivity_times_mean_free_path_along_best_axis_1e-16_ohm_m2": 12.4, "resistivity_times_mean_free_path_along_worst_axis_1e-16_ohm_m2": 15.7}, "structure": {"cell": {"a": 8.089, "c": 3.318}, "sites": [["Mg", "3f", 0.2783, 0, 0], ["Mg", "3g", 0.628, 0, 0.5], ["Cd", "2c", "1/3", "2/3", 0], ["Ga", "1b", 0, 0, 0.5]], "relaxed_in": "r²SCAN", "starting_structure": "a calculated one from the Alexandria database"}, "ground_state": {"method": "r²SCAN", "program": "dft", "energy_above_hull_meV_per_atom": 0, "magnetic_order": "none"}, "notes_on_the_results": {"notes": ["The plasma frequency is 5.01 eV in the ab plane and 6.21 along c, with a root mean square of 5.44. On their own k-mesh, these sums have 0.36 states per eV and atom at the Fermi level.", "The resistivity times λ is 15.7 × 10⁻¹⁶ Ω m² in the ab plane and 12.4 along c, with a harmonic mean of 14.5.", "The remaining notes are on the crystal's structure and ground state.", "The crystal's relaxation moved far from the starting structure."]}, "run_times": {"this_property": ["r²SCAN single point with band energies, 2 runs (9 atoms, 300 k-points): 26 s (bands at 56 k-points) and 39 s (bands at 110 k-points) on 4 vCPUs (Intel Xeon).", "r²SCAN single point with band energies, 5 runs (9 atoms, 300 k-points): from 11 s to 25 s (both of those: bands at 320 k-points) on 16 vCPUs, summing to 89 s.", "BoltzTraP2, band interpolation and Boltzmann transport, 4 runs (9 atoms, 7 bands): from 14 s (285 irreducible k-points) to 19 s (110 irreducible k-points) on 4 vCPUs (AMD EPYC), summing to 63 s.", "Together these used 32 vCPU-minutes."]}}